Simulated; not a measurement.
{"formula": "Ag2SnSe3", "space_group": "Imm2", "property": "point defect", "of": {"defect": "interstitial H"}, "method": {"name": "r²SCAN+rVV10 supercell at one k-point, searched from several starting structures in PBEsol, corrected for its size, and set against HSE06's band edges", "program": "VASP 6.6.1, with our DFT code for the band edges and the permittivity, and pydefect 0.10.1 for the correction", "known_error": "Hydrogen's levels were 0.07 eV from measured ones on average in eight semiconductors; formation energies were 0.5 eV off for Schottky and Frenkel pairs, nearly all in halides, and a like calculation of neutral oxygen vacancies was 0.8 eV off; those tests had no host whose gap r²SCAN closes."}, "notes": ["Charges from +1 to −1 were calculated, in a supercell of 48 atoms whose images lie 10.4 Å apart. There, at one mean-value k-point, away from Γ, VASP relaxed 13 defect structures with PBEsol, and then, with r²SCAN+rVV10, the best at each charge that the defect held. A relaxation stops, often at its first step in the second functional, once it is predicted to gain under 4 meV more in the first or 8 meV in the second, and that gain is counted. One that runs out of steps may have up to 50 meV left. The size correction (after Kumagai and Oba) uses a static permittivity of 10.0 to 13.0 by axis, from our DFT code's perturbation theory with r²SCAN. That functional gives this crystal next to no gap, so the permittivity is a rough one, from a coarse k-mesh that avoids the points of high symmetry, and with the response to a field in HSE06.", "H₂ is taken as no richer than at 1000 K and 1 bar, and all else is at 0 K.", "The values leave out spin–orbit coupling.", "The remaining notes are on the crystal's structure and ground state.", "r²SCAN+rVV10 puts Cu's and Ag's filled d levels too high, so such a compound's gap is typically 0.6 to 1.1 eV too narrow, and can close."], "caution": "Some of these results are doubtful; see the notes after them.", "values": {"host_band_gap_eV": 0.11, "stable_charges": [1, 0], "transition_levels": [{"charges": "+1/0", "above_valence_band_eV": 0.05, "below_conduction_band_eV": 0.06, "kind": "shallow donor"}], "formation_energy_with_fermi_level_at_valence_band_top_eV": {"+1": 1.0, "0": 1.05}, "formation_energy_with_fermi_level_in_mid_gap_eV": 1.05, "growth_for_these_energies": {"favours_the_defect": "most", "chemical_potentials_from_elements_at_0_K_eV": {"H": -0.71}, "in_equilibrium_with": ["H₂ gas at 1000 K and 1 bar"]}}, "structure": {"cell": {"a": 4.216, "b": 12.638, "c": 6.156}, "sites": [["Ag", "4d", 0, 0.3357, 0], ["Sn", "2a", 0, 0, 0.0338], ["Se", "2b", 0, 0.5, 0.2707], ["Se", "4d", 0, 0.1679, 0.2512]], "relaxed_in": "r²SCAN+rVV10", "starting_structure": "a calculated one from the Open Quantum Materials Database"}, "ground_state": {"method": "r²SCAN+rVV10", "program": "our DFT code", "energy_above_hull_meV_per_atom": 34, "magnetic_order": "none"}, "notes_on_the_results": {"notes": ["Aligned by the mean electrostatic potential, HSE06's valence-band top lies 0.35 eV below r²SCAN+rVV10's, and its conduction-band bottom 0.19 eV below r²SCAN+rVV10's, whose bands overlap by 0.05 eV with the supercell's settings. Since its bands meet or nearly do, r²SCAN+rVV10's edges needn't be the same states as HSE06's, so whatever rests on them is rough. Unless it is said below, a deep level stays put while those edges move, so its depth changes by that edge's shift.", "The level (+1/0) is shallow: no deeper state of its electron was found by a search that began in PBEsol, and a hydrogen-like model with a calculated band mass of 0.54 free-electron masses binds it by roughly 0.06 eV.", "At a charge of +1, it has 1 Se at 1.53 Å, and one Ag atom has moved 0.7 Å away from it.", "With the Fermi level at the valence-band top, the formation energy is 2.11 eV at a charge of −1. By these runs that charge is never stable, and in a larger cell the defect may not keep it.", "The level (+1/0) lies so near the valence-band top that the charge +1 may not be stable. Only its likeliest places were calculated, so a lower one may have been missed. With so narrow a gap in r²SCAN the bands are far from parabolic, so the band mass is rough, and so is a shallow level's depth. Only the nearest neighbours are listed, so longer bonds may be left out.", "The remaining notes are on the crystal's structure and ground state.", "Another structure of this formula, one built by analogy in space group Cc, lies 16 meV per atom below the crystal."]}, "run_times": {"this_property": ["Our DFT code, r²SCAN single point, 2 runs (6 atoms): 8 s (72 k-points) and 24 s (540 k-points) on 4 vCPUs (AMD EPYC).", "Our DFT code, r²SCAN single point with band energies, 2 runs (6 atoms, 320 k-points): 13 s (bands at 210 k-points) and 27 s (bands at 711 k-points) on 16 vCPUs (AMD EPYC).", "Our DFT code, r²SCAN single point with band energies, 3 runs (6 atoms): from 12 s (135 k-points, bands at 4 k-points) to 23 s (320 k-points, bands at 36 k-points) on 4 vCPUs (AMD EPYC), summing to 56 s.", "Our DFT code, HSE06 single point with band energies, 3 runs (6 atoms, 135 k-points): from 2.1 min (bands at 5 k-points) to 2.4 min (bands at 7 k-points) on 16 vCPUs (AMD EPYC), summing to 6.8 min.", "Our DFT code, HSE06 single point (6 atoms, 135 k-points): 65 s on 16 vCPUs (AMD EPYC).", "Our DFT code, r²SCAN DFPT permittivity and Born charges with their ground state, stopped by an error (6 atoms, 48 k-points): 80 s on 16 vCPUs (AMD EPYC).", "Our DFT code, HSE06 DFPT permittivity and Born charges with their ground state (6 atoms, 48 k-points): 24 min on 16 vCPUs (AMD EPYC).", "Our DFT code, r²SCAN DFPT Γ-point phonons with their ground state (6 atoms, 48 k-points): 8.5 min on 4 vCPUs (AMD EPYC).", "pydefect, finite-size charge corrections, 13 runs: 2 to 3 s each on 4 vCPUs (AMD EPYC), summing to 35 s.", "Its runs, timed or not, include those on the perfect crystal, and any on an element, but not those behind its hull of competing phases."]}}